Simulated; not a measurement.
{"formula": "Y5SbTe5", "space_group": "C2/m", "property": "surface energy and work function", "of": {"face": "(0 0 1)", "terminations": ["Te, with YTe at 1.36 Å beneath it as cut", "YTe, with YTe at 1.35 Å and YSb at 2.74 Å beneath it as cut"]}, "method": {"name": "r²SCAN+rVV10 on a slab", "program": "dft", "known_error": "In our r²SCAN tests, work functions were 0.2 eV too low on average and up to 0.7 (37 faces of 16 crystals), and five elements' mean surface energies within 21% of measurement; compounds' are untested."}, "notes": ["The surface stress is rough: in our test on one face of a metal, it went from 0.8 to 1.9 N/m with the mesh and the thickness.", "The cut breaks 9.5 Y–Te (3.02 to 3.08 Å) bonds per nm², for the two new faces together.", "The slab's two sides differ, so its energy and stress are their means, and any pair of numbers is in the order of the terminations.", "The slab is bare and stoichiometric. A learned potential (PET-OMat) chose its cut and starting positions, from which r²SCAN+rVV10 relaxed it, with its middle held. A reconstruction may have been missed, and no other thickness was tried.", "The values leave out spin–orbit coupling."], "structure": {"cell": {"a": 13.679, "b": 6.145, "c": 8.643, "beta": 108.38}, "sites": [["Y", "2a", 0, 0, 0], ["Y", "4i", 0.3368, 0, 0.1689], ["Y", "4i", 0.3374, 0, 0.6684], ["Sb", "2b", 0, 0.5, 0], ["Te", "2d", 0, 0.5, 0.5], ["Te", "4i", 0.1648, 0, 0.3372], ["Te", "4i", 0.1658, 0, 0.8289]], "relaxed_in": "r²SCAN+rVV10", "starting_structure": "a calculated one from the Alexandria database", "slab": {"atoms": 22, "thickness_A": 16.4, "surface_cell": {"a": 6.14, "b": 7.5, "gamma": 114.2}}}, "values": {"mean_surface_energy_J_per_m2": 0.78, "work_function_eV": [4.81, 2.77], "mean_tensile_surface_stress_averaged_over_directions_N_per_m": 0.5, "outer_atoms_move_out_from_slab_middle_A": [{"Te": 0.04}, {"Y": -0.28, "Te": 0.12}]}, "ground_state": {"method": "r²SCAN+rVV10", "program": "dft", "energy_above_hull_meV_per_atom": 0, "magnetic_order": "none"}, "notes_on_the_results": {"notes": ["Another cut of this face gives 0.74 J/m²."]}, "run_times": {"this_property": ["The learned potential PET-OMat, first guess at the structure, which DFT may not use (11 atoms): 8 s on 4 vCPUs (AMD EPYC).", "The learned potential PET-OMat, screening and relaxations of candidate slabs, 3 runs (at most 112 atoms): from 38 s (1 face) to 3.1 min (15 faces) on 16 vCPUs (AMD EPYC), summing to 4.4 min.", "r²SCAN+rVV10 relaxation in a fixed cell, 4 runs (cell with vacuum): from 42 s (44 atoms, 15 k-points, 4 steps) to 1.7 min (44 atoms, 20 k-points, 4 steps) on 16 vCPUs, summing to 4.2 min.", "r²SCAN+rVV10 single point, 8 runs: from 19 s (11 atoms, 648 k-points) to 1.7 min (44 atoms, 40 k-points, cell with vacuum) on 16 vCPUs, summing to 6.7 min.", "Together these used 4.1 vCPU-hours.", "These runs were for 4 cuts of its faces together."]}}